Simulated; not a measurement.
{"formula": "Sc3AlC", "space_group": "Pm-3m", "property": "Seebeck coefficient against doping and temperature", "of": {"carriers": "holes"}, "method": {"name": "Boltzmann equation at a constant relaxation time, on r²SCAN's bands with spin–orbit coupling", "program": "The DFT code and BoltzTraP2 26.3.1", "known_error": "In our tests on six undoped semimetals at 300 K, it had the wrong sign in four, and missed the measured coefficients by 9 to 177 μV/K. In later tests with the DFT code on ScAs and WSi₂, whose bands overlap by over 1 eV, it had the right signs, and missed their small coefficients by up to 7 μV/K. Our only test on a doped crystal whose bands overlap by over 0.1 eV in r²SCAN was Cu₃SbSe₄, which is really a semiconductor, and there it missed measured coefficients by up to 340 μV/K."}, "notes": ["BoltzTraP2 interpolated the bands from 157 k-points that symmetry leaves distinct, and misses further points near the edges by about 1 meV.", "Each mass is that of one parabolic band with as many holes and the same conductivity or Seebeck coefficient. Those are of the holes alone, and count the undoped crystal's own among them.", "While one sign of carrier conducts, the coefficient depends on how the relaxation time changes with energy, and not on its length. The second set of values has scattering in proportion to the density of states, which in doped crystals missed measurements by more, nearly always falling short, and sometimes had the wrong sign. Among undoped semimetals it had the measured sign in CoSi, NbP, NbAs, TaAs and ScAs, but on r²SCAN's bands not in Fe₂VAl.", "Doping only moves the Fermi level in the static crystal's bands, which is crude at 10²¹ per cm³. Phonon drag and polarons are left out, and whether the crystal can be so doped or so heated isn't calculated."], "caution": "Some of these results are doubtful; see the notes after them.", "structure": {"cell": {"a": 4.502}, "sites": [["Sc", "3c", 0, 0.5, 0.5], ["Al", "1a", 0, 0, 0], ["C", "1b", 0.5, 0.5, 0.5]], "relaxed_in": "r²SCAN", "starting_structure": "a calculated one from the Materials Project"}, "values": {"net_doping_per_cm3": [1e+18, 1e+19, 1e+20, 1e+21], "seebeck_coefficient_microvolt_per_K": {"300 K": [-33, -32, -20, 45], "600 K": [-31, -30, -17, 78], "900 K": [-22, -21, -10, 81]}, "seebeck_coefficient_with_scattering_by_density_of_states_microvolt_per_K": {"300 K": [10, 10, 11, -10], "600 K": [0, 0, 1, -14], "900 K": [-14, -13, -13, -15]}, "conductivity_over_relaxation_time_1e18_per_ohm_m_s": {"300 K": [16, 16, 15, 28], "600 K": [19, 19, 18, 27], "900 K": [24, 24, 24, 29]}, "undoped_seebeck_coefficient_microvolt_per_K": {"300 K": -33, "600 K": -31, "900 K": -22}, "undoped_seebeck_coefficient_with_scattering_by_density_of_states_microvolt_per_K": {"300 K": 10, "600 K": 0, "900 K": -14}, "undoped_conductivity_over_relaxation_time_1e18_per_ohm_m_s": {"300 K": 16, "600 K": 19, "900 K": 24}, "undoped_carriers_of_each_sign_per_cm3": {"300 K": 1.5e+20, "600 K": 2.3e+20, "900 K": 3.7e+20}, "fermi_level_below_the_valence_band_top_eV": {"300 K": [0.11, 0.11, 0.13, 0.31], "600 K": [0.12, 0.12, 0.14, 0.28], "900 K": [0.12, 0.12, 0.13, 0.24]}, "conductivity_mass_in_electron_masses": {"300 K": [0.71, 0.71, 0.73, 1.0], "600 K": [0.83, 0.83, 0.85, 1.1], "900 K": [1.0, 1.0, 1.1, 1.3]}, "seebeck_mass_in_electron_masses": {"300 K": [0.88, 0.88, 0.89, 1.5], "600 K": [1.1, 1.1, 1.1, 1.7], "900 K": [1.5, 1.5, 1.5, 2.0]}, "highest_power_factor_over_relaxation_time_1e10_W_per_m_K2_s": {"300 K": 5.6, "600 K": 16, "900 K": 19}, "doping_at_that_power_factor_per_cm3": {"300 K": 1e+21, "600 K": 1e+21, "900 K": 1e+21}, "seebeck_coefficient_at_that_power_factor_microvolt_per_K": {"300 K": 45, "600 K": 78, "900 K": 81}, "overlap_of_these_bands_eV": 0.22}, "ground_state": {"method": "r²SCAN", "program": "dft", "energy_above_hull_meV_per_atom": 0, "magnetic_order": "none"}, "notes_on_the_results": {"notes": ["The undoped crystal's own electrons and holes change the coefficient by 10 μV/K or more up to 10²⁰ per cm³ at 300 K, up to 10²¹ at 600 K and up to 10²¹ at 900 K, and the second set's often at heavier doping and lower temperature too. Those values, of which some even have their sign reversed, hang on the overlap, and on giving electrons and holes the same relaxation time. r²SCAN can close a real gap. HSE06 gives these bands no gap.", "The bands have an overlap of 0.22 eV, against an overlap of 0.23 eV without spin–orbit coupling. A narrow gap or an overlap can change much with the method, and these results with it.", "Within 0.3 eV of their top, the valence bands have maxima at Γ (one valley).", "If the real crystal has a gap, even HSE06 may leave it too narrow or closed, since the structure was relaxed without one, which can move the bonds that set it.", "The undoped values hang on the overlap, and the coefficient above all on the assumption that electrons and holes have the same relaxation time. At 300 K the two sets disagree even in its sign, so the bands alone don't settle it.", "The highest power factor is sought among the dopings of 10¹⁷ to 10²¹ per cm³ that give the coefficient the carriers' own sign, and leave the Fermi level within 0.5 eV of the overlap. At 300, 600 and 900 K it is still rising at one of those limits. At 300, 600 and 900 K its coefficient is under 100 μV/K in size, so the carriers' own conduction of heat would leave a poor thermoelectric."]}, "run_times": {"this_property": ["r²SCAN+SOC single point with band energies, 2 runs (5 atoms, 9×9×9 k-mesh): 11 s (bands at 25 k-points) and 18 s (bands at 28 k-points) on 4 vCPUs (AMD EPYC).", "r²SCAN+SOC single point with band energies, 2 runs (5 atoms, 9×9×9 k-mesh): 8 s (bands at 61 k-points) and 9 s (bands at 67 k-points) on 16 vCPUs (AMD EPYC).", "BoltzTraP2, band interpolation and Boltzmann transport (5 atoms, 8 bands, 157 irreducible k-points): 18 s on 4 vCPUs (AMD EPYC).", "BoltzTraP2, band interpolation and search for valleys (5 atoms, 8 bands, 157 irreducible k-points): 14 s on 4 vCPUs (AMD EPYC).", "Together these used 8.6 vCPU-minutes."]}}